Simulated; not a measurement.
{"formula": "Ni5Rh2Cu", "space_group": "I4/mmm", "property": "magnetic ground state among collinear orders", "method": {"name": "r²SCAN", "program": "dft", "known_error": "On metals of V to Ni other than oxides and halides in our tests, it told rightly whether a magnet has a net moment or is an antiferromagnet in 82 of 96, made strong magnets' net moments 14% too large on average, and gave moments to 13 of 22 that have no magnetic order. Its competing phases and elements may have used any of our builds. Put on one zero, their energies agreed within 0.13 meV per atom in nine of ten, but about one magnetic run in fifty ended in another state."}, "notes": ["The moments are spins alone, and a site's is that within a sphere whose radius is about 0.4 of its atom's shortest bond.", "A label such as Ni1 counts that element's sites, in the structure's order.", "Moments that are too large can reverse the polarisation's sign, as they do in iron.", "In our tests r²SCAN made most magnetic metals' net moments too large, a few by over half. A weak moment can be several times too large, and even a large one may not be real."], "caution": "Some of these results are doubtful; see the notes after them.", "structure": {"cell": {"a": 3.653, "c": 13.922}, "sites": [["Ni", "2a", 0, 0, 0], ["Ni", "8g", 0, 0.5, 0.1197], ["Rh", "4e", 0, 0, 0.2515], ["Cu", "2b", 0, 0, 0.5]], "relaxed_in": "r²SCAN", "starting_structure": "a calculated one from the Alexandria database"}, "values": {"magnetic_order": "ferromagnetic", "kind_of_order_is_decided_in_this_method": true, "net_moment_μB_per_formula_unit": 5.47, "magnetisation_T": 0.69, "site_moments_μB": {"Ni1": 0.72, "Ni2": 0.83, "Rh": 0.89, "Cu": 0.04}, "spin_polarisation_at_fermi_level_percent": -56, "list_of_orders": [{"order": "parallel spins", "energy_meV_per_magnetic_atom": 0}, {"order": "spins opposed in none of the Ni1–Ni2 pairs at 2.47 Å, none of the Ni2–Ni2 pairs at 3.33 Å and all at 3.63 Å (0.1 μB on Rh)", "energy_meV_per_magnetic_atom": 51}, {"order": "spins opposed in all of the Ni2–Ni2 pairs at 3.33 Å and all at 3.63 Å (0.6 μB on only 4/5 of the Ni and no moment on Rh)", "energy_meV_per_magnetic_atom": 69}]}, "ground_state": {"method": "r²SCAN", "program": "dft", "energy_above_hull_meV_per_atom": 48}, "notes_on_the_results": {"notes": ["By their coarse meshes of k-points, the list's energies can be several meV off.", "The polarisation is averaged over about 0.1 eV, and is negative since it favours the minority spin.", "This is the lowest state found from 21 collinear starts. The list's distances and energies, per Ni or Rh atom, are from rougher runs with fewer k-points, on the structure relaxed from parallel spins. With the two compared states relaxed and with the full k-points, the best other state lies 48 meV per Ni or Rh atom higher. The list leaves out further states, from +71 up.", "The ground state leaves out spin–orbit coupling, which is strong on Rh, and can change or remove the moments, and with them the order and any gap."]}}